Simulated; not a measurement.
{"formula": "CaGdO2", "space_group": "R-3m", "property": "Bader charges", "method": {"name": "r²SCAN, with Bader's analysis of the density", "program": "our DFT code", "known_error": "In our tests on over 100 crystals, our DFT code's and VASP's mean charges of an element differed by 0.01 e in the median, and by about 0.3 e at most, in perchlorates, where our DFT code's match a calculation with all the electrons."}, "notes": ["A Bader charge is not an oxidation state: in a salt it's usually smaller, and in an alloy it also counts how the atoms share the space.", "Our own script averages the atoms' charges, and gives any maximum of the density on a bond between two like atoms of a non-metal or metalloid to those atoms.", "Electrons between the atoms, as in an electride, count as an atom's unless the density has a maximum there.", "The remaining notes are on the crystal's structure and ground state.", "Without a U, r²SCAN can turn an insulating oxide or halide with moments into a metal.", "r²SCAN can choose the wrong magnetic order in a metal."], "caution": "The crystal's structure or ground state is in some doubt; see the notes after the results.", "values": {"mean_charges_e": {"Ca": 1.45, "Gd": 1.6, "O": -1.52}, "mean_basin_volumes_Å3": {"Ca": 11.7, "Gd": 16.6, "O": 14.1}}, "structure": {"cell": {"a": 3.387, "c": 17.025}, "sites": [["Ca", "3a", 0, 0, 0], ["Gd", "3b", 0, 0, 0.5], ["O", "6c", 0, 0, 0.2521]], "relaxed_in": "r²SCAN", "starting_structure": "a calculated one from the Alexandria database"}, "ground_state": {"method": "r²SCAN", "program": "our DFT code", "energy_above_hull_meV_per_atom": 111, "magnetic_order": "antiferromagnetic"}, "notes_on_the_results": {"notes": ["The remaining notes are on the crystal's structure and ground state.", "In its magnetic order, a distortion strains the crystal by up to 0.3% and shifts atoms by up to 0.01 Å, which is averaged out in the structure that is given."]}, "run_times": {"this_property": ["Our DFT code, r²SCAN single point with Bader charges (16 atoms, 1,000 k-points, spin-polarised): 1.8 min on 16 vCPUs (AMD EPYC)."]}}